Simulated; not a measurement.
{"formula": "MgB", "space_group": "R-3m", "property": "surface energy and work function", "of": {"face": "(0 1 -1 2)", "termination": "Mg, with B at 0.38 Å beneath it as cut"}, "method": {"name": "r²SCAN on a slab", "program": "dft", "known_error": "In our r²SCAN tests, work functions were 0.2 eV too low on average and up to 0.7 (37 faces of 16 crystals), and five elements' mean surface energies within 21% of measurement; compounds' are untested."}, "notes": ["The surface stress is rough: in our test on one face of a metal, it went from 0.8 to 1.9 N/m with the mesh and the thickness.", "Layers, chains or molecules can stay where the learned potential left them, with forces under the limit, so the outer atoms' moves are unsure.", "The cut breaks 30.8 Mg–B (2.45 Å), 20.5 Mg–Mg (3.12 Å) and 5.1 B–B (1.80 Å) bonds per nm², for the two new faces together.", "The slab is bare and stoichiometric. A learned potential (PET-OMat) chose its cut and starting positions, from which r²SCAN relaxed it. A reconstruction may have been missed, and no other thickness was tried."], "values": {"surface_energy_J_per_m2": 1.59, "work_function_eV": 3.66, "tensile_surface_stress_averaged_over_directions_N_per_m": 1.2, "outer_atoms_move_out_from_slab_middle_A": {"Mg": 0.35}}, "structure": {"cell": {"a": 3.122, "c": 17.937}, "sites": [["Mg", "6c", 0, 0, 0.0925], ["B", "6c", 0, 0, 0.3331]], "relaxed_in": "r²SCAN", "starting_structure": "a calculated one from the Alexandria database", "slab": {"atoms": 24, "thickness_A": 15.5, "surface_cell": {"a": 3.12, "b": 6.24, "gamma": 90.0}}}, "ground_state": {"method": "r²SCAN", "program": "dft", "energy_above_hull_meV_per_atom": 11, "magnetic_order": "none"}, "run_times": {"this_property": ["The learned potential PET-OMat, first guess at the structure, which DFT may not use (4 atoms): 9 s on 4 vCPUs (AMD EPYC).", "The learned potential PET-OMat, screening and relaxations of candidate slabs, 3 runs (at most 112 atoms): from 39 s (1 face) to 73 s (12 faces) on 16 vCPUs (AMD EPYC), summing to 2.6 min.", "r²SCAN relaxation in a fixed cell (12 atoms, 144 k-points, cell with vacuum, 4 steps): 8 s on 16 vCPUs (Intel Xeon).", "r²SCAN single point, 2 runs: 18 s (12 atoms, 324 k-points, cell with vacuum) and 33 s (4 atoms, 3,564 k-points) on 4 vCPUs (Intel Xeon).", "r²SCAN relaxation in a fixed cell, 4 runs (cell with vacuum): from 22 s (24 atoms, 72 k-points, 5 steps) to 52 s (48 atoms, 36 k-points, 6 steps) on 16 vCPUs (AMD EPYC), summing to 2.3 min.", "r²SCAN single point, 5 runs: from 19 s (8 atoms, 2,250 k-points) to 57 s (48 atoms, 90 k-points, cell with vacuum) on 16 vCPUs (AMD EPYC), summing to 2.7 min.", "r²SCAN single point, 2 runs (4 atoms): 40 s (4,050 k-points) and 42 s (4,212 k-points) on 4 vCPUs (AMD EPYC).", "Together these used 2.2 vCPU-hours.", "These runs were for 5 cuts of its faces together."]}}